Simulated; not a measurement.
{"film": "amorphous InGaZnO₄ (cooled at 3 K/ps)", "defect": "one added H", "series": "Added H atoms in amorphous InGaZnO₄ (cooled at 3 K/ps), from site to site", "method": "Plane-wave PAW DFT in our DFT code, at the one k-point (¼, ¼, ¼) and at the film's own fixed lattice. r²SCAN found the structures, with the middle of a smooth cutoff at 330 eV in the searches and then at 540 eV. HSE06, DD-PBE0 and HISS are single points at those structures, at 510 eV. DD-PBE0 has 1/ε∞ = 0.275 of exact exchange, by the film's calculated ε∞, and HISS is a double range-separated hybrid. An even number of electrons was relaxed without spin, and then tested for a lower magnetic state in r²SCAN, but in the hybrids only at saddles with a narrow gap. \"HSE06, relaxed\" is no single point, but has each structure converged again in HSE06. At each charge DFT relaxed starting structures about the site, and for a full shell that stayed there a learned potential proposed more. The lowest form at the site was taken, which needn't be the lowest in the cell. Where hops were searched, it then settled, step by step, into any lower minimum that it reaches with its electrons kept, either over less than 0.2 eV or, if that minimum is no hop away, by a way no higher than its lowest hop. Values are for the settled form unless they say otherwise. H was searched throughout one sphere, of radius 3.5 Å about an O, so its forms lie at different places. At +1 it's a hydroxyl. At −1 it was searched as H⁻ on metal, and separately as a hydroxyl beside two electrons that metals trap within 4.2 Å of the H, and a level takes the lower of those in each method unless it says otherwise. That second search mostly began by drawing two metals together as the O between them made way. It had no learned potential, hops or settling, so how fast its form arises is unknown, and charge 0 wasn't started from it. A formation energy has the Fermi level at the conduction edge, counts O from ½O₂ and H from ½H₂ at rest, and has Kumagai and Oba's correction for a charge's images. A level (q/q′) is the Fermi level at which those charges tie. Levels are counted from the same method's conduction edge in the perfect cell, with its atoms at rest, so a negative one is in the gap and a positive one in the band. That edge is at Γ, from a 2×2×2 mesh. Electrons that spread over more than a quarter of the atoms are the band's, and give no value. Atoms' shares and charges, lengths and harmonic wavenumbers are r²SCAN's. A free energy adds the ideal gas and three modes for each atom that comes or goes, and no other change in the film's vibrations or edges. To see whether the glass itself had relaxed, each full shell's form was undone, with any missing O put back in the best of up to 25 holes. A form one hop away wasn't, and may include such a gain. It's the end of one of the lowest few hops, and others may end lower. In, Ga and Zn count as bonded to O within 2.65, 2.35 and 2.5 Å, and to H within 2.45, 2.2 and 2.25. A bond to O is broken or made if it passes that by 0.15 Å on both sides. Coordinates are in Å from the O, the vacant site, the H or the middle of two H.", "film's_making": "The film is modelled by 8 cubic, periodic and stoichiometric cells of 168 atoms, with no surface and no hydrogen of their own. A learned potential cooled each from a melt, at 3 K/ps from 1,900 to 700 K, at no pressure. r²SCAN relaxed the cells to zero pressure, though a cube keeps a shear stress of about 1 GPa, and aged them: it put a vacancy (neutral, and +2) or a proton at each O, or a hydride beside each metal atom, relaxed, undid that and relaxed again, and kept any form that was over 0.04 eV lower with no O–O or metal–metal bond. A wider search can still find lower ones. A sputtered or ALD film isn't made so, and its structure may differ.", "known_errors": "At 34 sites r²SCAN's search was repeated with twice the effort and another seed. Of their 60 forms, 49 kept their energy within 0.05 eV. Seven came out lower, by up to 0.4 eV (about 30% of r²SCAN's gap), and four higher, by up to 0.75. Forms in five compositions were relaxed again in cells eight times as large, in r²SCAN at the lower cutoff and with no new search. Some bare vacancies then gave their electrons to the band, and fell by 0.4 to 1.5 eV (30% of r²SCAN's gap or more), so the small cell can hold forms that a film wouldn't. They were all three neutral ones whose filled level lay within 0.3 eV of the conduction edge, three of 13 from there to 0.7, and seven of nine at +1 within 0.6, but none of 13 deeper forms. With electrons kept at the defect, 39 levels moved by 0.05 eV (root mean square; 4% of that gap), and 81 formation energies by 0.06, but 20 others, in which more than five atoms move over 0.5 Å, by 0.18 (15%). At the same structures, 16 r²SCAN levels differed in VASP by 0.04 eV, and 40 formation energies by 0.07 (root mean squares; 3 and 5% of the gap). From each method's conduction edge, 29 levels lay on average 0.57 eV higher in r²SCAN than in the RPA with G₀W₀'s edge, and 0.40 higher in HSE06 (19 and 14% of G₀W₀'s gap). DD-PBE0's and HISS's differed from the RPA's by 2 and 5% of it (root mean squares), though their gaps are 17% wider. Those tests were made before the hydroxyl was searched at −1. With about twice the starts its energy stayed within 0.05 eV at 17 of 24 sites, fell at six, by up to 0.3 eV (about 25% of r²SCAN's gap), and rose at one, by 0.4. A site then also starts from the whole cell's other minima, which lowered about one in eight, by a median of 0.3 eV and up to 1.2. Others may be missed by as much. In cells eight times as large, 20 forms with two electrons trapped beside one H were relaxed again too. Five of the nine whose filled level lay over r²SCAN's conduction edge or within 0.3 eV of it gave them to the band, but none of 11 deeper ones. With their electrons kept, their levels moved by 0.05 eV (root mean square; 3% of r²SCAN's gap). With the hydroxyl, 13 r²SCAN levels differed in VASP by 0.02 eV (2% of the gap), and 11 lay on average 0.57 eV over the RPA's, HSE06's 0.36 over, DD-PBE0's 0.04 under and HISS's 0.06 over (19, 12, 1 and 2% of G₀W₀'s gap). The correction for images puts its whole charge at the H, which by a model of two point charges lowers its level by about 0.02 eV.", "lab_check": "We found no measured thermodynamic level or formation energy of this defect in an amorphous film, so those and their trends with composition are unchecked. r²SCAN and HSE06 make H a shallow donor in crystalline ZnO, In₂O₃ and β-Ga₂O₃, as H or muonium is observed to be, while DD-PBE0 and HISS put its (+1/−1) level 0.3 eV under β-Ga₂O₃'s conduction edge. In dense amorphous InGaZnO₄ each method makes the lowest H⁺ stabler than the lowest H⁻ up to the conduction edge, in all eight cells, and in HSE06 no neutral atom was stable at any of 58 sites, as measured carriers and muons imply. A hydroxyl beside two trapped electrons, which was searched after that check, is stabler than the cell's lowest H⁺ at the edge in one of them in DD-PBE0 and HISS, and in none in r²SCAN or HSE06. With no bar set, H⁻'s filled level there (at the 50 or so sites where it stood out from the valence band) was on average 27% shallower in HSE06 than a measured state that grows with H but may be OH's, and 3 to 6% deeper in HISS and DD-PBE0. Five of hydrogen's harmonic wavenumbers in crystalline ZnO and In₂O₃ were 5.3% from measured ones in r²SCAN (root mean square, with the stretches' anharmonicity taken out), which just misses our bar of 5%. HSE06's gap of amorphous InGaZnO₄ is 21% under measured ones, and DD-PBE0's and HISS's are 8 to 9% over.", "cell": {"atoms": "In24 Ga24 Zn24 O96", "side_Å": 12.95, "film's_density_g/cm³": 5.88}, "site": "cell 2, site 92, an O that was chosen at random, apart from its cell's others", "cell's_gap_eV": {"r²SCAN": 1.56, "HSE06": 2.73, "DD-PBE0": 3.67, "HISS": 3.66, "HSE06, relaxed": 2.78}, "calculated_static_permittivity_in_the_correction": 12.8, "charges": [{"charge": "+1", "starting_structures": "55, of which 8 went to another place or bonding", "hydrogen_is": "a hydroxyl", "hydrogen": [{"nearest_O_Å": 0.99, "next_O_Å": 1.7, "between_those_O_Å": 2.68, "nearest_O's_metals": "Zn at 1.94 Å (4 O), In at 2.11 Å (5 O)", "Bader_charge_e": 0.63}], "from_the_chosen_site_Å": 2.73, "film's_change": {"furthest_move": "Zn by 1.68 Å", "move_over_0.5_Å": "2 Zn, 1 In and 1 O", "bonds_broken": "1 In–O and 4 Zn–O", "bonds_made": "1 In–O and 3 Zn–O"}, "atoms_within_3.5_Å_xyz": "H 0.00 0.00 0.00; O -0.41 -0.44 0.79; O 0.96 0.69 -1.22; Zn 0.72 -1.71 1.73; In -0.36 0.90 2.42; O 0.39 2.50 1.02; Ga 1.66 -0.76 -2.20; Zn 2.20 1.80 -0.37; Zn -1.50 -1.06 -2.49; O -1.01 -2.62 -1.48; O -2.47 1.86 0.80; Ga -1.15 3.00 0.12; Zn 0.36 1.96 -2.59; O 2.36 -2.13 -1.04; O -2.66 0.42 -2.19; O 0.26 -0.98 -3.34", "H's_wavenumbers_cm⁻¹": [3201, 1080, 963], "formation_energy_eV": {"r²SCAN": -1.09, "HSE06": -0.94, "DD-PBE0": -0.54, "HISS": -0.59, "HSE06, relaxed": -0.9}, "of_which_the_images'_correction_in_r²SCAN_eV": 0.09, "to_add_for_a_free_energy_eV": {"for its H, against 0.05 bar of H₂": {"100 °C": 0.44}}}, {"charge": "0", "searched_without": "any start from the hydroxyl beside trapped electrons, which with one electron may be a form too, and the lowest", "starting_structures": "2, of which 1 trapped their charge elsewhere in the film and 1 gave electrons to the conduction band", "no_form": "r²SCAN found none here, and the hybrids weren't tried."}, {"charge": "−1", "searched_as": "H⁻ on metal", "starting_structures": "45, of which 9 went to another place or bonding and 5 gave electrons to the conduction band", "hydrogen_is": "H on metal", "hydrogen": [{"nearest_O_Å": 2.346, "its_metals": "Ga at 1.58 Å (3 O), Zn at 2.04 Å (3 O)", "Bader_charge_e": -0.42}], "from_the_chosen_site_Å": 2.56, "film's_change": {"furthest_move": "O by 1.43 Å", "move_over_0.5_Å": "2 O and 1 Zn", "bonds_broken": "2 Ga–O and 1 Zn–O", "bonds_made": "1 In–O and 1 Ga–O"}, "atoms_within_3.5_Å_xyz": "H 0.00 0.00 0.00; Ga -0.12 0.90 -1.29; Zn -0.83 -0.20 1.85; O 1.96 -1.26 -0.28; O -0.99 2.39 -0.50; O -2.50 -0.78 -0.32; Ga 2.24 -0.59 1.39; O 0.91 -0.22 2.63; Ga 0.82 -2.63 -0.71; O -1.39 0.45 -2.53; O -2.26 1.01 1.73; Zn -2.76 1.22 -0.14; O 1.19 1.77 -2.16; O -0.31 -2.41 -2.12; Zn 0.29 3.36 0.54; In -2.15 -1.48 -2.21", "H's_wavenumbers_cm⁻¹": [1760, 799, 614], "formation_energy_eV": {"r²SCAN": 1.41, "HSE06": 1.19, "DD-PBE0": 0.76, "HISS": 0.71, "HSE06, relaxed": 1.16}, "of_which_the_images'_correction_in_r²SCAN_eV": 0.1, "a_lower_form_one_hop_away": {"hop": "H moves among the metals", "barrier_in_r²SCAN_eV": 0.29, "formation_energy_eV": {"r²SCAN": 1.0, "HSE06": 0.87, "DD-PBE0": 0.46, "HISS": 0.55, "HSE06, relaxed": 0.84}}, "to_add_for_a_free_energy_eV": {"for its H, against 0.05 bar of H₂": {"100 °C": 0.31}}}, {"charge": "−1", "searched_as": "a hydroxyl beside two trapped electrons", "starting_structures": "99, of which 48 gave electrons to the conduction band, 7 went to another place or bonding and 6 trapped their charge elsewhere in the film", "hydrogen_is": "a hydroxyl", "hydrogen": [{"nearest_O_Å": 0.984, "next_O_Å": 1.66, "between_those_O_Å": 2.61, "nearest_O's_metals": "Zn at 1.95 Å (4 O), In at 2.17 Å (4 O)", "Bader_charge_e": 0.6}], "trapped_electrons": {"of_the_highest_filled_level": "In with 4 O has 24% (and gains 0.67 e), In with 4 O has 14% (and gains 0.32 e)", "closest_of_those_metals": "In–In at 2.88 Å, against 3.34 in the perfect film"}, "from_the_chosen_site_Å": 3.34, "film's_change": {"furthest_move": "O by 1.45 Å", "move_over_0.5_Å": "1 O", "bonds_broken": "1 In–O"}, "atoms_within_3.5_Å_xyz": "H 0.00 0.00 0.00; O -0.12 0.34 -0.92; O 0.34 -0.98 1.29; Ga -1.29 -0.60 2.05; Zn -1.92 0.88 -1.41; In 1.03 2.17 -0.93; In 0.63 -2.54 -0.09; O -1.58 1.19 1.80; O 0.84 2.86 1.06; O 2.89 1.26 -0.61; Zn 2.14 -1.29 2.21; O -2.82 -0.86 -1.59; O -2.56 -1.80 1.41; O 1.33 -2.45 -2.11", "H's_wavenumbers_cm⁻¹": [3283, 1036, 889], "trapped_electrons'_Kohn–Sham_level_eV": {"r²SCAN": -0.04, "HSE06": -0.54, "DD-PBE0": -1.35, "HISS": -0.95, "HSE06, relaxed": -0.68}, "formation_energy_eV": {"r²SCAN": 0.86, "HSE06": 0.69, "DD-PBE0": 0.32, "HISS": 0.49, "HSE06, relaxed": 0.65}, "of_which_the_images'_correction_in_r²SCAN_eV": 0.11, "to_add_for_a_free_energy_eV": {"for its H, against 0.05 bar of H₂": {"100 °C": 0.44}}, "relaxed_at_+1,_in_r²SCAN_at_the_lower_cutoff": {"over_the_form_given_at_+1_eV": 0.41, "film's_furthest_atom_from_its_first_place_Å": 0.52}}], "level_(+1/−1)_from_the_conduction_edge_eV": {"r²SCAN": 0.97, "HSE06": 0.81, "DD-PBE0": 0.43, "HISS": 0.54, "HSE06, relaxed": 0.78}, "that_level_with_each_form_at_−1_eV": {"searched as H⁻ on metal": {"r²SCAN": 1.25, "HSE06": 1.06, "DD-PBE0": 0.65, "HISS": 0.65, "HSE06, relaxed": 1.03}, "searched as a hydroxyl beside two trapped electrons": {"r²SCAN": 0.97, "HSE06": 0.81, "DD-PBE0": 0.43, "HISS": 0.54, "HSE06, relaxed": 0.78}}, "that_level_with_the_lower_forms_one_hop_away_eV": {"r²SCAN": 0.97, "HSE06": 0.81, "DD-PBE0": 0.43, "HISS": 0.54, "HSE06, relaxed": 0.78}, "stable_charge_at_the_conduction_edge,_before_any_hop": {"r²SCAN": "+1", "HSE06": "+1", "DD-PBE0": "+1", "HISS": "+1", "HSE06, relaxed": "+1"}, "those_methods_agree_on_it": true, "notes": ["At charge +1, the film doesn't go back once the defect is undone, but in r²SCAN stays 0.10 eV over where it began.", "In the second form at −1, in r²SCAN, the highest filled level lies over the conduction edge or within 0.3 eV of it, so in a larger cell the band may take its electrons."], "note_on_the_runs": "A run of rough relaxations has up to four, with the time of all and the steps of the longest.", "run_times": ["rough r²SCAN relaxations of a search, in our DFT code, 33 runs (168 to 169 atoms): 53 to 562 s each on 8 vCPUs (AMD EPYC, Intel Xeon).", "relaxations with a learned potential, and not DFT, 2 runs (169 atoms): 8 s each on one shared H100.", "r²SCAN relaxation and single point, in our DFT code, 6 runs (168 to 169 atoms): 199 to 264 s each on 8 vCPUs (AMD EPYC).", "single points in HSE06, DD-PBE0, HISS, with the search for lower states, in our DFT code, 3 runs (168 to 169 atoms): 37 to 45 s each on one H200.", "HSE06 relaxation and single point, in our DFT code, 3 runs (168 to 169 atoms): 20 to 25 s each on one H200.", "r²SCAN force constants by finite differences, in our DFT code, 3 runs (169 atoms): 214 to 1,053 s each on 8 vCPUs (AMD EPYC, Intel Xeon).", "the molecule H₂ in each method, in our DFT code (2 atoms): 149 s on 8 vCPUs (AMD EPYC).", "rough r²SCAN relaxations of a search, in our DFT code, 27 runs (168 to 169 atoms): 120 to 2,846 s each on 4 vCPUs (AMD EPYC, Intel Xeon).", "single points in HSE06, DD-PBE0, HISS, with the search for lower states, in our DFT code (169 atoms): 48 s on one H100.", "HSE06 relaxation and single point, in our DFT code (169 atoms): 30 s on one H100.", "single points in r²SCAN, HSE06, DD-PBE0, HISS, with the search for lower states, in our DFT code (168 atoms): 119 s on one H200.", "single points in HSE06, with the search for lower states, in our DFT code (168 atoms): 41 s on one H200."]}